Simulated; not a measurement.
{"molecule": "Hf(CH2SiMe3)Cl3", "what": "How trichloro(trimethylsilylmethyl)hafnium ionises, takes up an electron and breaks into ions, in the gas", "formula": "C4H11Cl3HfSi", "ligands": {"CH2SiMe3": "trimethylsilylmethyl"}, "about": "Each species is calculated as one molecule in vacuum, in its lowest form found. Molecules are chosen to fill series, and some have never been made.", "series": ["The ions of M(CH2SiMe3)Cl3, in the gas", "The ions of HfCl3X, in the gas", "Ions by the loss of CH2SiMe3 from M(CH2SiMe3)Cl3, in the gas", "Ions by the loss of X from HfCl3X, in the gas", "Ions by the loss of Cl from M(CH2SiMe3)Cl3, in the gas", "Ions by the loss of Cl from HfCl3X, in the gas"], "method": {"program": "PySCF 2.15.1, with density fitting. Our own code converges most of its orbitals, by direct minimisation, moves the atoms, and does some of its sums in a faster order.", "structures": "Relaxed in ωB97X-D3(BJ) and def2-TZVP (def2-SVP on C and H past 12 atoms), with core potentials beyond Kr, and with diffuse s and p functions for an anion. Differences of its forces gave the harmonic vibrations. Hirshfeld's charges and spins rest on spherical, spin-restricted Hartree–Fock atoms in their ground configurations, with fractional fillings.", "search": "A neutral's shapes, conformers and spins were searched with the learned potential OrbMol-v2, and then with DFT. Each ion was relaxed in its likely spins, first in def2-SVP, from the neutral's structure, from forms that the potential proposed and, with up to 8 atoms, from stretched and bent ones. It's the lowest form that any start reached, even if its bonds changed. Other isomers weren't searched for, and may lie lower.", "energies": "Differences of single points on those structures, with all electrons and scalar relativity (X2C), in x2c-TZVPPall with diffuse s, p and d functions (on H, x2c-TZVPall with a diffuse s). Each electronic state is the lowest found in ωB97X-D3(BJ), and the other methods start from it. Open shells are unrestricted, and so is a singlet where that was found to lower it. The main method is ωB97M-V, whose VV10 term is added after convergence, and B2GP-PLYP is a double hybrid. Each species has the spin that is lowest in ωB97M-V, unless all three other functionals put another lower. PBE0, and r²SCAN more so, tend to spread a hole or an extra electron too widely, which makes such ions too stable. An anion counts only if it holds its electron, in ωB97M-V and at its own structure, since the energy of one that doesn't depends on the basis.", "shared_terms": "Every method's value includes the same spin–orbit shift, from two-component X2C with Boettger's screening, in a split-valence basis, with 30% exact and 70% non-collinear Slater exchange, whose spin part is scaled where a transition metal's spin would otherwise change. In tests that scaling itself lowered a state by up to 0.14 eV (2% of an ionisation energy), and which states had it isn't recorded. The shift can also miss much of a degenerate level's lowering, which matters most in small radicals of heavy metals. Adiabatic values and thresholds are for 0 K, with the same unscaled zero-point energies. Vertical ones have none. An affinity is positive where the anion lies below the neutral.", "neutrals_whose_search_was_refined_in_PBE0-D3(BJ)_in_dft": ["Hf(CH2SiMe3)Cl3", "HfCl3", "CH2SiMe3"]}, "checks_against_measurements": ["On 24 measured vertical ionisation energies of transition metals' compounds (d⁰ and d¹⁰ halides and oxides, metallocenes and two carbonyls), ωB97M-V is off by a mean of 0.22 eV (2.3%), which passes the limit of 5% that was set beforehand, as do its trends. It had no case like this one, so this counts as unchecked.", "On 23 measured adiabatic ionisation energies of transition metals' compounds (small oxides, carbonyls, Cp compounds and three monofluorides), ωB97M-V is off by a mean of 0.22 eV (2.9%), which passes the limit of 5% that was set beforehand, as do its trends. It had no case like this one, so this counts as unchecked.", "On 36 measured adiabatic electron affinities of transition metals' compounds (mostly oxides and carbonyls, with only two halides), ωB97M-V is off by a mean of 0.20 eV (9.8%), which passes the limit of 12% that was set beforehand, as do its trends. It had no case like this one, so this counts as unchecked.", "On 14 measured vertical detachment energies (two thirds of them of metal halides' closed-shell anions), ωB97M-V is off by a mean of 0.13 eV (2.7%), but that is too few to judge. It gave no value for 1 more. Its mean signed error is -2.0%, and its largest is 0.22 eV. Its differences between related molecules are 17% off, and 5 of the 5 that are clearly not zero have the right sign. The other methods' mean errors are PBE0-D3(BJ) 11.1% on 14, r²SCAN-D4 15.0% on 14, B2GP-PLYP-D3(BJ) 5.4% on 14, CCSD(T) 1.2% on 14.", "On 16 measured thresholds of dissociative ionisation (of halomethanes, three hydrides and three carbonyls), ωB97M-V is off by a mean of 0.25 eV (2.1%), which passes the limit of 3% that was set beforehand, as do its trends. It had no case like this one, so this counts as unchecked.", "Vertical affinities and the other thresholds have no check of their own."], "check_of_the_search": "120 of these molecules, of up to 25 atoms, were drawn at random and calculated again from other starts, with twice the search. Of 63 main-group ones, 59 kept their ionisation energies and adiabatic affinity within 0.05 eV (about 0.5% of an ionisation energy), and in 1 a value changed by over 0.2 eV or only one search found the ion. Of 57 with a transition metal, 54 kept their ionisation energies and adiabatic affinity within 0.05 eV (about 0.5% of an ionisation energy), and in none a value changed by over 0.2 eV or only one search found the ion.", "check_in_a_second_code": "Psi4 1.11 repeated ωB97M-V's single points for 56 small molecules drawn at random, from its own first guess and with no search for the electronic state. Of 99 adiabatic ionisation energies and affinities, 88 agree within 0.02 eV (about 0.2% of an ionisation energy, or 1% of an affinity), and 9 differ by over 0.1 eV. In 8 of those Psi4's total energies are the higher, as they would be if it stopped in a higher state. The median difference is 0.3 meV. ", "ionisation": {"vertical_ionisation_energy": {"eV": {"ωB97M-V": 9.8, "PBE0-D3(BJ)": 9.53, "r²SCAN-D4": 9.34, "B2GP-PLYP-D3(BJ)": 9.73}, "agreement": "They agree on its sign, and span 0.46 eV (5% of ωB97M-V's).", "of_which_eV": {"spin–orbit": 0.0}}, "adiabatic_ionisation_energy": {"the_ion_is": "rearranged", "eV": {"ωB97M-V": 9.0, "PBE0-D3(BJ)": 8.83, "r²SCAN-D4": 8.73, "B2GP-PLYP-D3(BJ)": 8.91}, "agreement": "They agree on its sign, and span 0.27 eV (3% of ωB97M-V's).", "of_which_eV": {"zero-point": -0.01, "spin–orbit": -0.01}}, "the_ion's_relaxation_from_the_neutral's_structure_in_ωB97M-V_eV": -0.78, "the_orbital_that_is_emptied_in_ωB97M-V": {"percent_on": {"C 2p": 72, "Hf 5d": 10, "Si 3p": 5}, "rms_radius_Å": 2.0, "without_that_electron_it_is_a": "doublet"}, "notes": ["Hf(CH2SiMe3)Cl3⁺ has 2 new Hf–C contacts at a bonding distance (2.76, 2.78 Å) and 1 new Hf–Si contact at a bonding distance (2.77 Å).", "A spectrum is unlikely to show the adiabatic value, since that form is so unlike the neutral, and a barrier may lie between them."]}, "attachment": {"vertical_electron_affinity": {"eV": {"ωB97M-V": 0.24, "PBE0-D3(BJ)": 0.23, "r²SCAN-D4": 0.25, "B2GP-PLYP-D3(BJ)": 0.07}, "agreement": "They agree on its sign, and span 0.18 eV (75% of ωB97M-V's).", "of_which_eV": {"spin–orbit": 0.04}}, "adiabatic_electron_affinity": {"eV": {"ωB97M-V": 0.84, "PBE0-D3(BJ)": 0.79, "r²SCAN-D4": 0.8, "B2GP-PLYP-D3(BJ)": 0.74}, "agreement": "They agree on its sign, and span 0.10 eV (12% of ωB97M-V's).", "of_which_eV": {"zero-point": 0.04, "spin–orbit": -0.01}}, "anion's_vertical_detachment_energy": {"eV": {"ωB97M-V": 1.93, "PBE0-D3(BJ)": 1.9, "r²SCAN-D4": 1.93, "B2GP-PLYP-D3(BJ)": 1.83}, "agreement": "They agree on its sign, and span 0.10 eV (5% of ωB97M-V's).", "of_which_eV": {"spin–orbit": 0.02}}, "the_ion's_relaxation_from_the_neutral's_structure_in_ωB97M-V_eV": -0.61, "the_extra_electron's_orbital_in_the_relaxed_anion_in_ωB97M-V": {"percent_on": {"Hf 5d": 63, "Hf 6s": 18, "Cl 3p": 7, "beyond the free atoms' filled and partly filled shells": 8}, "rms_radius_Å": 1.8, "without_that_electron_it_is_a": "singlet"}}, "breaking": {"a_threshold_is": "The least energy that an electron has to bring, for two parts at rest in their lowest forms. An ion can appear later than that, since no barrier or rate of breaking is calculated, and attachment happens only at the molecule's resonances, which aren't calculated either. A negative threshold means that the step gives out energy. To break a bond into neutrals or an ion pair, an electron usually has to excite the molecule first, which can take several eV more than the energy given. Only the breaks that are listed were calculated, and another, such as one within a ligand or the loss of H2 or HX, may need less.", "breaks": [{"parts": [{"species": "HfCl3", "name": "hafnium trichloride", "spins": {"HfCl3": "doublet", "HfCl3⁺": "singlet", "HfCl3⁻": "singlet"}, "in_ωB97M-V_eV": {"adiabatic ionisation energy": 7.78, "adiabatic electron affinity": 1.34}}, {"species": "CH2SiMe3", "name": "trimethylsilylmethyl radical", "spins": {"CH2SiMe3": "doublet", "CH2SiMe3⁺": "singlet", "CH2SiMe3⁻": "singlet"}, "in_ωB97M-V_eV": {"adiabatic ionisation energy, to CH2SiMe3⁺ (rearranged)": 6.34, "adiabatic electron affinity": 0.87}, "notes": ["CH2SiMe3⁺ has 1 new C–C contact at a bonding distance (1.57 Å).", "In the search's def2-SVP, the lowest form with the neutral's bonds is a triplet 3.3 eV higher, which may not be a minimum."]}], "thresholds": [{"bond dissociation energy at 0 K": "Hf(CH2SiMe3)Cl3 → HfCl3 + CH2SiMe3", "eV": {"ωB97M-V": 3.59, "PBE0-D3(BJ)": 3.5, "r²SCAN-D4": 3.36, "B2GP-PLYP-D3(BJ)": 3.62}, "agreement": "They agree on its sign, and span 0.26 eV (7% of ωB97M-V's).", "of_which_eV": {"zero-point": -0.1, "spin–orbit": 0.04}}, {"dissociative ionisation": "e⁻ + Hf(CH2SiMe3)Cl3 → HfCl3⁺ + CH2SiMe3 + 2 e⁻", "eV": {"ωB97M-V": 11.36, "PBE0-D3(BJ)": 11.25, "r²SCAN-D4": 11.14, "B2GP-PLYP-D3(BJ)": 11.38}, "agreement": "They agree on its sign, and span 0.24 eV (2% of ωB97M-V's).", "of_which_eV": {"zero-point": -0.08, "spin–orbit": 0.03}, "dissociation_energy_of_Hf(CH2SiMe3)Cl3⁺_into_these_in_ωB97M-V_eV": 2.37}, {"dissociative ionisation": "e⁻ + Hf(CH2SiMe3)Cl3 → HfCl3 + CH2SiMe3⁺ (rearranged) + 2 e⁻", "eV": {"ωB97M-V": 9.93, "PBE0-D3(BJ)": 9.89, "r²SCAN-D4": 9.92, "B2GP-PLYP-D3(BJ)": 10.08}, "agreement": "They agree on its sign, and span 0.19 eV (2% of ωB97M-V's).", "of_which_eV": {"zero-point": 0.04, "spin–orbit": 0.04}, "dissociation_energy_of_Hf(CH2SiMe3)Cl3⁺_into_these_in_ωB97M-V_eV": 0.93}, {"dissociative attachment": "e⁻ + Hf(CH2SiMe3)Cl3 → HfCl3⁻ + CH2SiMe3", "eV": {"ωB97M-V": 2.25, "PBE0-D3(BJ)": 2.3, "r²SCAN-D4": 2.26, "B2GP-PLYP-D3(BJ)": 2.29}, "agreement": "They agree on its sign, and span 0.05 eV (2% of ωB97M-V's).", "of_which_eV": {"zero-point": -0.11, "spin–orbit": 0.03}, "dissociation_energy_of_Hf(CH2SiMe3)Cl3⁻_into_these_in_ωB97M-V_eV": 3.09}, {"dissociative attachment": "e⁻ + Hf(CH2SiMe3)Cl3 → HfCl3 + CH2SiMe3⁻", "eV": {"ωB97M-V": 2.72, "PBE0-D3(BJ)": 2.78, "r²SCAN-D4": 2.68, "B2GP-PLYP-D3(BJ)": 2.84}, "agreement": "They agree on its sign, and span 0.16 eV (6% of ωB97M-V's).", "of_which_eV": {"zero-point": -0.15, "spin–orbit": 0.04}, "dissociation_energy_of_Hf(CH2SiMe3)Cl3⁻_into_these_in_ωB97M-V_eV": 3.56}, {"ion pair": "e⁻ + Hf(CH2SiMe3)Cl3 → HfCl3⁻ + CH2SiMe3⁺ (rearranged) + e⁻", "eV": {"ωB97M-V": 8.59, "PBE0-D3(BJ)": 8.69, "r²SCAN-D4": 8.82, "B2GP-PLYP-D3(BJ)": 8.75}, "agreement": "They agree on its sign, and span 0.23 eV (3% of ωB97M-V's).", "of_which_eV": {"zero-point": 0.02, "spin–orbit": 0.03}}]}, {"parts": [{"species": "Hf(CH2SiMe3)Cl2", "name": "dichloro(trimethylsilylmethyl)hafnium", "spins": {"Hf(CH2SiMe3)Cl2": "doublet", "Hf(CH2SiMe3)Cl2⁺": "singlet", "Hf(CH2SiMe3)Cl2⁻": "singlet"}, "in_ωB97M-V_eV": {"adiabatic ionisation energy, to Hf(CH2SiMe3)Cl2⁺ (rearranged)": 5.72, "adiabatic electron affinity": 1.11}, "notes": ["Hf(CH2SiMe3)Cl2⁺ has 1 new Hf–Si contact at a bonding distance (2.82 Å), 1 new Hf–C contact at a bonding distance (2.30 Å) and 1 new Hf–H contact at a bonding distance (2.36 Å)."]}, {"species": "Cl", "name": "chlorine atom", "spins": {"Cl": "doublet", "Cl⁺": "triplet", "Cl⁻": "singlet"}, "in_ωB97M-V_eV": {"adiabatic ionisation energy": 12.99, "adiabatic electron affinity": 3.59}}], "thresholds": [{"bond dissociation energy at 0 K": "Hf(CH2SiMe3)Cl3 → Hf(CH2SiMe3)Cl2 + Cl", "eV": {"ωB97M-V": 5.41, "PBE0-D3(BJ)": 5.35, "r²SCAN-D4": 5.4, "B2GP-PLYP-D3(BJ)": 5.45}, "agreement": "They agree on its sign, and span 0.10 eV (2% of ωB97M-V's).", "of_which_eV": {"zero-point": -0.06, "spin–orbit": -0.03}}, {"dissociative ionisation": "e⁻ + Hf(CH2SiMe3)Cl3 → Hf(CH2SiMe3)Cl2⁺ (rearranged) + Cl + 2 e⁻", "eV": {"ωB97M-V": 11.13, "PBE0-D3(BJ)": 11.02, "r²SCAN-D4": 11.09, "B2GP-PLYP-D3(BJ)": 11.09}, "agreement": "They agree on its sign, and span 0.11 eV (1% of ωB97M-V's).", "of_which_eV": {"zero-point": -0.03, "spin–orbit": -0.06}, "dissociation_energy_of_Hf(CH2SiMe3)Cl3⁺_into_these_in_ωB97M-V_eV": 2.13}, {"dissociative ionisation": "e⁻ + Hf(CH2SiMe3)Cl3 → Hf(CH2SiMe3)Cl2 + Cl⁺ + 2 e⁻", "eV": {"ωB97M-V": 18.39, "PBE0-D3(BJ)": 18.32, "r²SCAN-D4": 18.43, "B2GP-PLYP-D3(BJ)": 18.33}, "agreement": "They agree on its sign, and span 0.11 eV (1% of ωB97M-V's).", "of_which_eV": {"zero-point": -0.06, "spin–orbit": -0.01}, "dissociation_energy_of_Hf(CH2SiMe3)Cl3⁺_into_these_in_ωB97M-V_eV": 9.4}, {"dissociative attachment": "e⁻ + Hf(CH2SiMe3)Cl3 → Hf(CH2SiMe3)Cl2⁻ + Cl", "eV": {"ωB97M-V": 4.3, "PBE0-D3(BJ)": 4.38, "r²SCAN-D4": 4.48, "B2GP-PLYP-D3(BJ)": 4.33}, "agreement": "They agree on its sign, and span 0.18 eV (4% of ωB97M-V's).", "of_which_eV": {"zero-point": -0.09, "spin–orbit": -0.04}, "dissociation_energy_of_Hf(CH2SiMe3)Cl3⁻_into_these_in_ωB97M-V_eV": 5.15}, {"dissociative attachment": "e⁻ + Hf(CH2SiMe3)Cl3 → Hf(CH2SiMe3)Cl2 + Cl⁻", "eV": {"ωB97M-V": 1.82, "PBE0-D3(BJ)": 1.83, "r²SCAN-D4": 1.83, "B2GP-PLYP-D3(BJ)": 1.94}, "agreement": "They agree on its sign, and span 0.12 eV (7% of ωB97M-V's).", "of_which_eV": {"zero-point": -0.06, "spin–orbit": 0.01}, "dissociation_energy_of_Hf(CH2SiMe3)Cl3⁻_into_these_in_ωB97M-V_eV": 2.67}, {"ion pair": "e⁻ + Hf(CH2SiMe3)Cl3 → Hf(CH2SiMe3)Cl2⁺ (rearranged) + Cl⁻ + e⁻", "eV": {"ωB97M-V": 7.54, "PBE0-D3(BJ)": 7.5, "r²SCAN-D4": 7.52, "B2GP-PLYP-D3(BJ)": 7.58}, "agreement": "They agree on its sign, and span 0.08 eV (1% of ωB97M-V's).", "of_which_eV": {"zero-point": -0.03, "spin–orbit": -0.02}}]}], "notes": ["In ωB97M-V the lowest dissociative ionisation here is e⁻ + Hf(CH2SiMe3)Cl3 → HfCl3 + CH2SiMe3⁺ (rearranged) + 2 e⁻, at 9.93 eV. It's the lowest in the other methods too.", "Of the thresholds given, the lowest whose ion keeps its own bonds is e⁻ + Hf(CH2SiMe3)Cl3 → HfCl3⁺ + CH2SiMe3 + 2 e⁻, at 11.36 eV.", "In ωB97M-V the lowest dissociative attachment here is e⁻ + Hf(CH2SiMe3)Cl3 → Hf(CH2SiMe3)Cl2 + Cl⁻, at 1.82 eV. It's the lowest in the other methods too."]}, "structures": [{"species": "Hf(CH2SiMe3)Cl3", "spin": "singlet", "in_ωB97X-D3(BJ)": {"parts": [{"part": "Hf", "count": 1, "Hirshfeld_charge_e": 0.67}, {"part": "CH2SiMe3", "count": 1, "distances_Å": {"Hf–C": 2.149}, "Hirshfeld_charge_e": -0.12}, {"part": "Cl", "count": 3, "distances_Å": {"Hf–Cl": 2.333}, "Hirshfeld_charge_e": -0.18}], "angles_degrees": {"C–Hf–Cl": [106, 108], "Cl–Hf–Cl": [111, 114]}, "zero_point_energy_eV": 3.841, "atoms_Å": "Hf 0.000 0.000 0.000; C -2.878 -3.771 1.494; Si -2.512 -2.237 0.485; C -4.052 -1.186 0.345; C -1.941 -2.764 -1.224; C -1.162 -1.234 1.321; H -1.984 -4.410 1.581; H -3.203 -3.505 2.513; H -3.677 -4.370 1.028; H -3.866 -0.268 -0.233; H -4.420 -0.893 1.342; H -4.858 -1.744 -0.159; H -1.759 -1.908 -1.894; H -1.017 -3.362 -1.177; H -2.717 -3.384 -1.702; H -1.596 -0.627 2.137; H -0.426 -1.925 1.777; Cl 1.521 -1.422 -1.051; Cl -1.477 1.076 -1.453; Cl 1.083 1.546 1.366"}}, {"species": "Hf(CH2SiMe3)Cl3⁺", "spin": "doublet", "⟨S²⟩_in_ωB97M-V": 0.75, "starts_relaxed": {"by the learned potential": 24, "by DFT": 3}, "in_ωB97X-D3(BJ)": {"parts": [{"part": "Hf", "count": 1, "Hirshfeld_charge_e": 0.64, "Hirshfeld_spin": 0.1}, {"part": "CH2SiMe3", "count": 1, "distances_Å": {"Hf–C": 2.598}, "Hirshfeld_charge_e": 0.68, "Hirshfeld_spin": 0.84}, {"part": "Cl", "count": 3, "distances_Å": {"Hf–Cl": 2.293}, "Hirshfeld_charge_e": -0.1, "Hirshfeld_spin": 0.02}], "angles_degrees": {"C–Hf–Cl": [88, 89, 153], "Cl–Hf–Cl": [107]}, "zero_point_energy_eV": 3.829, "atoms_Å": "Hf 0.000 0.000 0.000; C 0.764 2.235 -1.457; Si 0.827 0.698 -2.555; C 2.030 -0.542 -1.786; C 1.298 1.111 -4.290; C -0.874 -0.089 -2.445; H 1.761 2.697 -1.556; H 0.016 2.912 -1.899; H 0.576 2.279 -0.368; H 1.982 -1.465 -2.384; H 3.021 -0.079 -1.933; H 2.080 -0.880 -0.733; H 0.576 1.815 -4.730; H 1.324 0.201 -4.909; H 2.297 1.574 -4.301; H -1.033 -1.149 -2.682; H -1.787 0.516 -2.498; Cl -1.943 1.078 0.566; Cl -0.390 -2.252 0.174; Cl 1.565 0.542 1.598"}}, {"species": "Hf(CH2SiMe3)Cl3⁻", "spin": "doublet", "⟨S²⟩_in_ωB97M-V": 0.75, "starts_relaxed": {"by the learned potential": 24, "by DFT": 3}, "in_ωB97X-D3(BJ)": {"parts": [{"part": "Hf", "count": 1, "Hirshfeld_charge_e": 0.4, "Hirshfeld_spin": 0.81}, {"part": "CH2SiMe3", "count": 1, "distances_Å": {"Hf–C": 2.25}, "Hirshfeld_charge_e": -0.41, "Hirshfeld_spin": 0.08}, {"part": "Cl", "count": 3, "distances_Å": {"Hf–Cl": 2.428}, "Hirshfeld_charge_e": -0.33, "Hirshfeld_spin": 0.04}], "angles_degrees": {"C–Hf–Cl": [94, 96, 131], "Cl–Hf–Cl": [98, 148]}, "zero_point_energy_eV": 3.803, "atoms_Å": "Hf 0.000 0.000 0.000; C -2.833 -1.660 -1.767; Si -1.103 -2.260 -2.202; C -0.463 -1.229 -3.643; C -1.286 -4.037 -2.831; C 0.044 -2.113 -0.770; H -2.840 -0.581 -1.543; H -3.530 -1.839 -2.604; H -3.218 -2.180 -0.874; H -1.104 -1.345 -4.533; H 0.562 -1.529 -3.916; H -0.439 -0.159 -3.377; H -0.306 -4.445 -3.134; H -1.688 -4.689 -2.038; H -1.965 -4.096 -3.699; H -0.243 -2.788 0.058; H 1.074 -2.356 -1.086; Cl 2.322 0.502 -0.500; Cl -1.694 -0.475 1.681; Cl -1.010 2.009 -0.931"}}], "run_times": ["ωB97X-D3(BJ) relaxations of a neutral species, with its vibrations, and its single points in four functionals and with spin–orbit coupling, and its ions at that structure, its Hartree–Fock orbitals and its dipole in small fields, in PySCF (20 atoms): 1,262 s on 16 vCPUs (AMD EPYC).", "search over the ions' shapes, conformers and spins, with the learned potential OrbMol-v2, 4 runs (4 to 20 atoms): 16 to 232 s each on 4 vCPUs (AMD EPYC, Intel Xeon).", "ωB97X-D3(BJ) relaxations of a cation, with its vibrations, and its single points in four functionals and with spin–orbit coupling, in PySCF (20 atoms): 1,989 s on 16 vCPUs (AMD EPYC).", "ωB97X-D3(BJ) relaxations of an anion, with its vibrations, and its single points in four functionals and with spin–orbit coupling, in PySCF (20 atoms): 1,604 s on 16 vCPUs (AMD EPYC).", "ωB97X-D3(BJ) relaxations of a neutral species, with its vibrations, and its single points in four functionals and with spin–orbit coupling, and its ions at that structure, its Hartree–Fock orbitals and its dipole in small fields, in PySCF, 3 runs (1 to 16 atoms): 20 to 554 s each on 4 vCPUs (AMD EPYC).", "ωB97X-D3(BJ) relaxations of a cation, with its vibrations, and its single points in four functionals and with spin–orbit coupling, in PySCF, 3 runs (1 to 16 atoms): 14 to 378 s each on 4 vCPUs (AMD EPYC).", "ωB97X-D3(BJ) relaxations of an anion, with its vibrations, and its single points in four functionals and with spin–orbit coupling, in PySCF, 3 runs (1 to 16 atoms): 13 to 726 s each on 4 vCPUs (AMD EPYC).", "search over shapes, conformers and spins, with the learned potential OrbMol-v2 (19 atoms): 50 s on 4 vCPUs (Intel Xeon).", "ωB97X-D3(BJ) relaxations of a neutral species, with its vibrations, and its single points in four functionals and with spin–orbit coupling, and its ions at that structure, its Hartree–Fock orbitals and its dipole in small fields, in PySCF (19 atoms): 2,351 s on 8 vCPUs (AMD EPYC).", "ωB97X-D3(BJ) relaxations of a cation, with its vibrations, and its single points in four functionals and with spin–orbit coupling, in PySCF (19 atoms): 1,507 s on 8 vCPUs (AMD EPYC).", "ωB97X-D3(BJ) relaxations of an anion, with its vibrations, and its single points in four functionals and with spin–orbit coupling, in PySCF (19 atoms): 2,020 s on 8 vCPUs (AMD EPYC)."]}